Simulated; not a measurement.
{"step": "Ru(C2H5)Cp(CO)2* → RuCp(CO)2* + C2H5*", "covered_by": "CO*, 12 in the cell, or 7.5 a nm²", "abbreviations": {"Cp": "cyclopentadienyl, C5H5"}, "face": "Ru(0001)", "about": "Part of a network of reactions for the thermal atomic layer deposition of Ru on itself. The slab was cut from the crystal at rev-vdW-DF2's lattice (a = 2.711, c = 4.276 Å), and is 6.4 Å thick, with its lowest 50% of atoms held. In rev-vdW-DF2's tests of this slab with Cl, CO and an adatom, a finer k-mesh than the energies' moved an energy of adsorption by up to 0.01 eV (0.5%), a wider cell (where the site was the same) by 0.01 eV (0.6%), and more held layers by 0.07 eV (3.3%), where the percentages are of those energies' mean size.", "method": "Plane-wave PAW DFT in our DFT code. rev-vdW-DF2 made the structures and vibrations, from starts that learned potentials proposed, and r²SCAN+rVV10, optB88-vdW and RPBE are single points on those structures. optB88-vdW is close kin to rev-vdW-DF2, so their agreement shows little. RPBE has no dispersion, so it binds large fragments too weakly, to the slab and to each other. A star marks what is adsorbed. Energies are electronic, with no zero-point energy unless they say so. PET-MAD ran with D3 dispersion. The slab is Ru100, with its lowest 50 atoms held, in a cell of 1.59 nm² by 25 Å, with a dipole correction. Its k-mesh is 2×2 shifted for structures and 3×3 shifted for energies, which are extrapolated from a Gaussian smearing of 0.2 eV. Each energy had a search for lower electronic states. rev-vdW-DF2's also tested for a magnet, and the other methods have spin only where it found one. In a bond or a structure the slab's atoms are marked (s) and the layer's (l), and z is from the slab's highest atom under the layer alone. Atoms count as bonded within 1.22 times the sum of their covalent radii plus 0.1 Å, and hollows of different stacking aren't told apart. Wavenumbers are with the slab held still, so by the reduced mass the stretch of a bond to one of its atoms is too low, by up to about half where that atom is much the lighter. The layer is held still too, so the stretch of a heavy atom's bond to one of its light atoms can be several times too low. The layer's copies are spectators, and whatever the equation names is added to them. Every structure has that same count, which stay whole on the slab but are arranged anew, and its energy is taken against the layer alone, as its own search arranged it, which needn't be the lowest way. What is added can squeeze the spectators into the rest of a small cell, which can cost more than on a wide face at this coverage. Only a metal atom that is added, bare or in a complex, may bond to spectators, and not if one of its ligands is their like. Any other bond to one counts as another species, and so as another step. Whether such a layer would form, or last at a process's temperature, isn't tested here. Each reactant and product is at its lowest found, in a cell of its own with the whole layer. But Ru(C2H5)Cp(CO)2* was sought by landing the free molecule, so a lower form may lie behind a barrier. A path may pass through such a form, and the values still count from the given one.", "the_layer_alone_in_rev-vdW-DF2": {"copies_by_their_bonds": {"C to 1 Ru": 9, "C to 3 Ru": 3}}, "search": "The learned potential PET-MAD began 18 scans and 40 guesses with the bonds half made, tried tops in 80 further arrangements of the spectators, and refined the lowest. DFT tried 3 of its lowest paths, and a lower one may exist. Moves between sites, of the spectators too, are taken to be faster than the step.", "known_errors": ["Against 15 barriers of small molecules on Ru, Rh, Ir and NiAl, derived from measurements (three are those of functionals that match molecular beams, one of them RPBE), the mean absolute error was 0.41 eV (46% of the mean size) in rev-vdW-DF2, 0.50 (55%) in r²SCAN+rVV10, 0.35 (39%) in optB88-vdW and 0.16 (18%) in RPBE. On average rev-vdW-DF2 put the 7 from the gas 0.56 eV (77%) too low, the 5 splittings on the surface 0.29 eV (31%) too low and the 3 recombinations 0.28 eV (22%) too high. In rev-vdW-DF2, 29 differences between them of over 0.2 eV (0.87 on average) were 58% off, and 86% had the right sign. So rev-vdW-DF2 missed our pass mark (0.2 eV and 25%, with differences under 50% off and 85% right in sign). RPBE met it. Trends between faces are barely tested. No measured case had a halogen, a precursor or a large ligand, or was on Mo or a silicide.", "In all 26 whole reactions that were checked against tabulated enthalpies (of metal halides, carbonyls and RuO₄), all four methods put the way from the gaseous precursor to the film too far uphill, by a mean 1.6 to 1.9 eV a molecule (47% to 57% of the mean size). Their spread doesn't show this error, and how it's shared among the steps is unknown.", "That check is of clean faces. Among spectators only two values were checked, water's binding among O on Ru and CO's barrier to burning among O on Rh (with 0.44 of a layer, against the measured 0.5), and the mean absolute error was 0.18 eV (20% of the mean size) in rev-vdW-DF2, 0.33 (37%) in r²SCAN+rVV10, 0.18 (21%) in optB88-vdW and 0.27 (30%) in RPBE. These are too few for a pass.", "A lower arrangement may exist. A fragment that is no step's reactant has seldom had such a start.", "Of 161 random states and tops on covered faces, a search twice as long from another seed found one lower by over 0.1 eV for 29 (18%), by 1.12 eV at most, and only a higher one for 25. It found one for 1 of the 2 that had none.", "In 14 random cases with no spin in the narrower cells, VASP's r²SCAN+rVV10 gave the saddles' heights over their two ends within 0.008 eV of this program's on average (1.0% of their mean size), and 0.04 eV at worst."], "outcome": "The top is a saddle that was converged on DFT's forces, with a negative curvature along its mode. DFT relaxations from its two sides gave the structures before and after it. Those could stop at 0.05 eV/Å, so either may be a shelf and no true minimum.", "top_above_the_reactants_eV": {"covered": {"rev-vdW-DF2": 0.5, "r²SCAN+rVV10": 0.44, "optB88-vdW": 0.58, "RPBE": 0.79, "range": "0.35 eV, 61% of their mean size (0.14 eV without RPBE)"}, "clean": {"rev-vdW-DF2": 0.44, "r²SCAN+rVV10": 0.4, "optB88-vdW": 0.49, "RPBE": 0.65}}, "top_above_the_free_molecule_eV": {"covered": {"rev-vdW-DF2": -2.0, "r²SCAN+rVV10": -2.49, "optB88-vdW": -1.71, "RPBE": 2.34, "range": "4.83 eV, 226% of their mean size (0.78 eV without RPBE)", "signs": "differ, but only by RPBE's"}, "clean": {"rev-vdW-DF2": -2.37, "r²SCAN+rVV10": -2.91, "optB88-vdW": -2.15, "RPBE": 0.31}}, "rise_of_the_top_from_the_clean_face_eV": {"rev-vdW-DF2": 0.38, "r²SCAN+rVV10": 0.42, "optB88-vdW": 0.44, "RPBE": 2.04, "range": "1.66 eV, 202% of their mean size (0.06 eV without RPBE)", "signs": "agree"}, "entrance": "PET-MAD pressed the molecule through the layer onto the slab and lifted it off in several ways, and DFT relaxed only the highest point of the lowest one or two, with the height of its centre held and springs that keep its bonds from stretching far, which can raise it. A point whose layer then moved by over 0.8 Å is passed over, so the easiest way in may be lower. It lay 4.8 Å from the slab, and at -0.03 eV against the free molecule in rev-vdW-DF2. So no clear barrier over the gas was seen, but the potential may hide one further in. The layer moved by up to 0.5 Å in that relaxation, so a point further in may lie higher.", "rates": {"about": "By transition-state theory, at kT/h over the highest in free energy of the top and the two sides, with no tunnelling, diffusion or count of equivalent paths. Where two fragments meet, a constant is per site, and is to be multiplied by both coverages. The adsorbate's atoms vibrate harmonically on a rigid slab, with imaginary modes and those under 50 cm⁻¹ raised to that, which understates the entropy of what is loosely bound. They leave out the layer's own vibrations and the entropy of its arrangements. The products apart have no energy here, so no rise to them is counted.", "°C": [200, 300, 400], "forward": {"rev-vdW-DF2_zero_point_change_to_the_top_eV": -0.07, "rev-vdW-DF2_prefactor_over_the_top_at_300_°C_per_s": "2.8e+12", "log10_rate_constant_per_s": {"rev-vdW-DF2": [7.9, 8.7, 9.3], "r²SCAN+rVV10": [8.6, 9.3, 9.8], "optB88-vdW": [7.1, 8.0, 8.7], "RPBE": [4.8, 6.1, 7.1], "range": [3.8, 3.2, 2.7], "range_without_RPBE": [1.5, 1.3, 1.1]}}, "from_the_gas": {"about": "Of an ideal gas that is trapped at every collision, and then either leaves or takes this step, on 15 sites a nm². It assumes a free way to where the path begins, which may be a ready hole in the layer, so the real chance may be orders of magnitude lower.", "collisions_per_site_and_s_at_10_Pa": [5100.0, 4600.0, 4300.0], "log10_chance_per_collision_if_the_way_in_is_free": {"rev-vdW-DF2": [0.0, 0.0, 0.0], "r²SCAN+rVV10": [0.0, 0.0, 0.0], "optB88-vdW": [0.0, 0.0, 0.0], "RPBE": [-32.2, -27.8, -24.8], "range": [32.2, 27.8, 24.8], "range_without_RPBE": [0.0, 0.0, 0.0]}}}, "in_rev-vdW-DF2": {"apart": {"Ru(C2H5)Cp(CO)2*": "Ru to 2 Ru; C to 2 Ru; O to 1 Ru (×2); C to 3 Ru"}, "along_the_path": {"before": {"eV_against_the_top_on_the_structures_mesh": -0.45, "parting_Ru1–C2_Å": 2.25, "bonded": "Ru to 3 Ru; C to 1 Ru; O to 1 Ru (×2); C to 3 Ru"}, "top": {"eV_against_the_top_on_the_structures_mesh": 0.0, "parting_Ru1–C2_Å": 2.63, "bonded": "Ru to 3 Ru; C to 1 Ru (×2); C to 3 Ru; O to 1 Ru"}, "after": {"eV_against_the_top_on_the_structures_mesh": -0.9, "parting_Ru1–C2_Å": 3.87, "bonded": "Ru to 3 Ru; C to 2 Ru; H to 1 Ru (×2); C to 1 Ru; C to 3 Ru; O to 1 Ru"}}, "at_the_top": {"bonds_to_the_slab_Å": {"Ru1–Ru(s)": [2.65, 2.82, 3.01], "C2–Ru(s)": [2.31], "C19–Ru(s)": [1.94], "C21–Ru(s)": [2.07, 2.08, 2.25], "O22–Ru(s)": [2.18]}, "own_bonds_Å": {"C2–H4": 1.15, "C2–C5": 1.51, "Ru1–C9": 2.22, "Ru1–C11": 2.25, "C9–C11": 1.43, "Ru1–C13": 2.27, "C11–C13": 1.43, "Ru1–C15": 2.23, "C13–C15": 1.43, "Ru1–C17": 2.21, "C9–C17": 1.43, "C15–C17": 1.44, "Ru1–C19": 2.07, "C19–O20": 1.22, "Ru1–C21": 2.13, "C21–O22": 1.26}, "bader_charge_e": -0.48, "bader_charges_e": {"Ru1": 0.64, "C2": -0.24, "C5": 0.02, "C9": -0.08, "C11": -0.08, "C13": -0.07, "C15": -0.08, "C17": -0.09, "C19": 0.61, "O20": -1.09, "C21": 0.33, "O22": -1.05}, "work_function_eV": {"the_layer_alone": 6.45, "with_it": 5.52}, "wavenumbers_cm-1": "307i 60 72 81 101 118 149 158 174 196 235 248 277 305 317 322 336 345 354 361 365 412 446 474 513 560 564 570 800 804 814 833 853 875 921 923 939 999 1002 1004 1052 1055 1058 1108 1135 1251 1330 1340 1350 1355 1357 1373 1404 1413 1419 1586 2318 2730 2977 3011 3047 3132 3143 3147 3158 3162", "to_the_nearest_spectators_Å": ["H7–O(l) 2.16", "H10–O(l) 2.42", "H18–O(l) 2.65"], "structure_Å": "Ru1 0.00 0.00 2.28; C2 -1.88 1.84 2.30; H3 -2.33 1.21 3.08; H4 -2.81 2.22 1.74; C5 -1.12 3.03 2.84; H6 -0.63 3.65 2.05; H7 -1.80 3.72 3.36; H8 -0.31 2.76 3.53; C9 0.52 -1.79 3.49; H10 0.58 -2.80 3.08; C11 -0.64 -1.19 4.08; H12 -1.62 -1.66 4.15; C13 -0.28 0.11 4.53; H14 -0.95 0.82 5.01; C15 1.09 0.33 4.20; H16 1.66 1.24 4.41; C17 1.59 -0.85 3.56; H18 2.62 -1.00 3.23; C19 1.20 1.58 1.70; O20 1.82 2.51 2.17; C21 -1.79 -0.70 1.37; O22 -2.78 -1.21 1.98; Ru(s) -1.90 0.99 0.16; Ru(s) -0.52 -1.46 -0.07; Ru(s) 0.78 0.91 -0.08; Ru(s) -3.30 -1.44 -0.12; O(l) -3.38 5.03 2.68; O(l) 0.71 -5.15 2.54; O(l) 3.30 -3.55 2.99"}}, "notes": ["In RPBE the reactant lies above the free molecule at this structure, so barriers and rates from that state mean little there."], "run_times": ["a search for a fragment's layers with the learned potential PET-MAD (162 atoms): 6,387 s on 16 vCPUs (Intel Xeon).", "anneals by molecular dynamics, and relaxations with a learned potential, and not DFT (124 atoms): 108 s on one shared H100.", "relaxations with a learned potential, and not DFT (124 atoms): 2 s on one shared H100.", "rev-vdW-DF2 relaxation of a slab in our DFT code, 4 runs (124 atoms): 232 to 694 s each on 16 vCPUs (AMD EPYC).", "rev-vdW-DF2 single point on a slab in our DFT code, with a search for lower electronic states, 3 runs (124 to 146 atoms): 62 to 3,045 s each on 16 vCPUs (AMD EPYC, Intel Xeon).", "a search for a fragment's poses with the learned potential PET-MAD (122 atoms): 853 s on 16 vCPUs (AMD EPYC).", "a search for a step's saddles with the learned potential PET-MAD, 2 runs (122 to 146 atoms): 1,216 to 2,788 s each on 16 vCPUs (AMD EPYC).", "a search for a fragment's poses among spectators with the learned potential PET-MAD (146 atoms): 2,066 s on 16 vCPUs (Intel Xeon).", "rev-vdW-DF2 search for a saddle and its ends in our DFT code, with the learned potential PET-MAD choosing the steps (146 atoms): 2,390 s on 16 vCPUs (AMD EPYC).", "r²SCAN+rVV10 single point on a slab in our DFT code, with a search for lower electronic states, 2 runs (124 to 146 atoms): 342 to 1,523 s each on 16 vCPUs (AMD EPYC, Intel Xeon).", "optB88-vdW single point on a slab in our DFT code, with a search for lower electronic states, 2 runs (124 to 146 atoms): 107 to 352 s each on 16 vCPUs (AMD EPYC, Intel Xeon).", "RPBE single point on a slab in our DFT code, with a search for lower electronic states, 2 runs (124 to 146 atoms): 161 to 328 s each on 16 vCPUs (Intel Xeon).", "rev-vdW-DF2 force constants of an adsorbate by finite differences in our DFT code, 4 runs (146 atoms): 1,154 to 2,609 s each on 16 vCPUs (AMD EPYC, Intel Xeon)."]}